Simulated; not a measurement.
{"formula": "SrPd5As2", "space_group": "Immm", "property": "plasma frequency and Fermi velocity", "method": {"name": "r²SCAN", "program": "The DFT code and BoltzTraP2 26.3.1", "known_error": "In our tests on 28 metals, its plasma frequencies missed the measured ones by 13% in the median and were mostly too high, most of all in the magnets Fe and FeSn, at 1.7 and 2.6 times the measured."}, "notes": ["BoltzTraP2 interpolated the bands from 6141 irreducible k-points. The sums over the Fermi surface are at 300 K, without spin–orbit coupling. The plasma frequency is Drude's, unscreened. All electrons are taken to have one mean free path λ, which isn't calculated. Correlations that make electrons heavier are left out."], "structure": {"cell": {"a": 4.145, "b": 7.198, "c": 9.719}, "sites": [["Sr", "2a", 0, 0, 0], ["Pd", "2d", 0.5, 0, 0.5], ["Pd", "8l", 0, 0.1912, 0.3473], ["As", "4j", 0.5, 0, 0.253]], "relaxed_in": "r²SCAN", "starting_structure": "a calculated one from the Alexandria database"}, "values": {"plasma_frequency_eV": 3.27, "rms_fermi_velocity_1e5_m_per_s": 3.25, "resistivity_times_mean_free_path_1e-16_ohm_m2": 16.8, "lowest_plasma_frequency_eV": 2.96, "highest_plasma_frequency_eV": 3.65, "resistivity_times_mean_free_path_along_best_axis_1e-16_ohm_m2": 14.4, "resistivity_times_mean_free_path_along_worst_axis_1e-16_ohm_m2": 19.3}, "ground_state": {"method": "r²SCAN", "program": "dft", "energy_above_hull_meV_per_atom": 13, "magnetic_order": "none"}, "notes_on_the_results": {"notes": ["The plasma frequency is 3.65 eV along b, 3.15 along a and 2.96 along c, with a root mean square of 3.27. On their own k-mesh, these sums have 0.70 states per eV and atom at the Fermi level.", "The resistivity times λ is 14.4 × 10⁻¹⁶ Ω m² along b, 17.5 along a and 19.3 along c, with a harmonic mean of 16.8."]}, "run_times": {"this_property": ["r²SCAN single point with band energies (8 atoms, 288 k-points, bands at 98 k-points): 24 s on 4 vCPUs (AMD EPYC).", "r²SCAN single point with band energies, 13 runs (8 atoms, 288 k-points): from 13 s (bands at 244 k-points) to 36 s (bands at 1,229 k-points) on 16 vCPUs, summing to 5.2 min.", "BoltzTraP2, band interpolation and Boltzmann transport, 4 runs (8 atoms): from 4 s (4 bands, 98 irreducible k-points) to 31 s (5 bands, 1,976 irreducible k-points) on 4 vCPUs (AMD EPYC), summing to 46 s.", "BoltzTraP2, band interpolation and Boltzmann transport (8 atoms, 5 bands, 6,141 irreducible k-points): 2.0 min on 32 vCPUs (AMD EPYC).", "Together these used 2.5 vCPU-hours."]}}